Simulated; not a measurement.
{"fragment": "AlH(dmap)", "formula": "AlC5H13NO", "abbreviations": {"dmap": "1-dimethylamino-2-propoxide, C5H12NO"}, "face": "Ni(111)", "about": "Part of a network of reactions for the thermal atomic layer deposition of Ni on itself. The slab was cut from the crystal at rev-vdW-DF2's lattice (a = 3.497 Å), and is 6.1 Å thick, with its lowest 50% of atoms held. It's a magnet in rev-vdW-DF2, with up to 0.7 μB on an atom, and the learned potentials that proposed its structures take no spin. In rev-vdW-DF2's tests of this slab with Cl, CO and an adatom, a finer k-mesh than the energies' moved an energy of adsorption by up to 0.01 eV (0.8%), a wider cell (where the site was the same) by 0.007 eV (0.4%), and more held layers by 0.01 eV (0.6%), where the percentages are of those energies' mean size. r²SCAN+rVV10 makes the clean slab a stronger magnet than rev-vdW-DF2 does (0.81 μB an atom against 0.65), and can stand apart on it: counted from CH₄ and H₂, it puts a C atom 0.48 eV higher, against at most 0.13 on the pure metals without spin.", "method": "Plane-wave PAW DFT. rev-vdW-DF2 made the structures and vibrations, from starts that learned potentials proposed, and r²SCAN+rVV10, optB88-vdW and RPBE are single points on those structures. optB88-vdW is close kin to rev-vdW-DF2, so their agreement shows little, and RPBE has no dispersion, so it binds large fragments too weakly. A star marks what is adsorbed. Each fragment is alone in its cell on a clean face, where a film that grows is crowded and rough. Energies are electronic, with no zero-point energy unless they say so. The slab is Ni64, with its lowest 32 atoms held, in a cell of 0.85 nm² by 25 Å, with a dipole correction. Its k-mesh is 2×2 shifted for structures and 3×3 shifted for energies, which are extrapolated from a Gaussian smearing of 0.2 eV. Each energy had a search for lower electronic states. rev-vdW-DF2's also tested for a magnet, and the other methods have spin only where it found one. Free molecules and solids were relaxed in rev-vdW-DF2 too, in cells and meshes of their own, and each method has one cutoff for them and the slab. Atoms count as bonded within 1.22 times the sum of their covalent radii plus 0.1 Å, and hollows of different stacking aren't told apart. Wavenumbers are with the slab held still, so by the reduced mass the stretch of a bond to one of its atoms is too low, by up to about half where that atom is much the lighter.", "search": "The learned potential PET-MAD relaxed 112 starts, which were made by docking it at random sites. It then tried 96 changes to the lowest. Another learned potential relaxed 144 more starts. DFT relaxed 6 of the proposed structures. Its state came from none of those searches' starts, but from a second search or a saddle's descent.", "known_errors": ["Against 9 binding energies of H, O and small molecules on Ru, Rh and Ir, derived from measurements, the mean absolute error was 0.33 eV (29% of the mean size) in rev-vdW-DF2, 0.49 (43%) in r²SCAN+rVV10, 0.33 (29%) in optB88-vdW and 0.29 (25%) in RPBE. In rev-vdW-DF2, all of them were too strong. RPBE's error is mostly that of NH₃ and two alkanes, which it binds too weakly or not at all. In rev-vdW-DF2, 7 differences between them of over 0.2 eV (0.61 on average) were 25% off, and 100% had the right sign. So rev-vdW-DF2 missed our pass mark (0.2 eV and 25%, with differences under 50% off and 85% right in sign). Trends between faces are barely tested. No measured case had a halogen, a precursor or a large ligand, or was on Mo or a compound.", "In all 26 whole reactions that were checked against tabulated enthalpies (of metal halides, carbonyls and RuO₄), all four methods put the way from the gaseous precursor to the film too far uphill, by a mean 1.6 to 1.9 eV a molecule (47% to 57% of the mean size). Their spread doesn't show this error, and how it's shared among the steps is unknown.", "A random 75 early fragments were searched again, about three times as hard and from another seed. In rev-vdW-DF2 that found a state over 0.1 eV lower (3% of a mean formation energy) in 6 of them, by at most 0.8 eV. The larger ones among them had had about 50 to 65 starts on PET-MAD, where later ones have 112."], "first_starts_that_became_something_else_on_PET-MAD": {"Al(dmap)* + H*": 77}, "formation_energy_eV": {"reaction": "Al(solid) + 5 CH4(g) + H2O(g) + NH3(g) → AlH(dmap)* + 6 H2(g)", "rev-vdW-DF2": 2.34, "r²SCAN+rVV10": 2.51, "optB88-vdW": 2.04, "RPBE": 5.29, "range": "3.25 eV, 107% of their mean size (0.47 eV without RPBE)", "signs": "agree"}, "in_rev-vdW-DF2": {"bonded": "Al to 3 Ni; O to 3 Ni", "bonds_to_the_slab_Å": {"Al1–Ni(s)": [2.32, 2.4, 2.54], "O8–Ni(s)": [1.98, 2.0, 2.0]}, "own_bonds_Å": {"C2–C6": 1.52, "C6–O8": 1.44, "C6–C9": 1.53, "Al1–N12": 2.14, "C9–N12": 1.5, "N12–C13": 1.48, "N12–C17": 1.49, "Al1–H21": 1.61}, "bader_charge_e": 0.59, "bader_charges_e": {"Al1": 1.89, "C2": 0.01, "C6": 0.49, "O8": -1.05, "C9": 0.27, "N12": -1.1, "C13": 0.28, "C17": 0.29}, "work_function_eV": {"clean": 5.33, "with_it": 3.21}, "d_band_centre_of_the_bonded_atoms_when_clean_eV": -1.46, "moment_of_the_cell_μB": {"clean": 41.45, "with_it": 40.59}, "largest_move_of_a_slab_atom_Å": 0.18, "wavenumbers_cm-1": "56 66 70 117 123 176 188 200 226 233 243 272 287 318 344 353 366 401 456 483 500 537 725 804 827 897 906 971 1002 1033 1073 1075 1111 1153 1158 1212 1265 1296 1318 1345 1360 1380 1408 1418 1420 1424 1430 1440 1446 1451 1766 2881 2899 2914 2918 2922 2946 2949 2989 3002 3006 3022 3056", "structure_Å": "Al1 0.00 0.00 1.95; C2 4.51 -1.58 3.25; H3 4.71 -0.51 3.09; H4 4.67 -1.83 4.31; H5 5.23 -2.15 2.64; C6 3.09 -1.92 2.82; H7 2.93 -3.01 2.96; O8 2.93 -1.66 1.41; C9 2.09 -1.14 3.68; H10 2.32 -1.40 4.73; H11 2.26 -0.06 3.55; N12 0.63 -1.41 3.44; C13 0.35 -2.83 3.15; H14 0.84 -3.14 2.21; H15 -0.73 -2.97 3.03; H16 0.71 -3.48 3.98; C17 -0.10 -1.04 4.68; H18 -1.18 -1.11 4.49; H19 0.14 -0.01 4.97; H20 0.17 -1.74 5.49; H21 -0.27 1.11 3.09; Ni(s) -0.87 -0.91 0.00; Ni(s) 1.59 -0.85 0.17; Ni(s) 0.42 1.29 -0.03; Ni(s) 2.90 -3.08 0.04; Ni(s) 4.17 -0.87 0.06"}, "doubts": ["Some of these results are doubtful; see the notes after them."], "notes_on_the_results": {"doubts": ["In DFT 5 of its 6 starts didn't stay whole, and the lowest of those became Al(dmap)* + H*, so this minimum may be a high and short-lived one, whose energy is no guide to how strongly the face binds it."]}, "run_times": ["a search for a fragment's poses with the learned potential PET-MAD (85 atoms): 948 s on 16 vCPUs (AMD EPYC).", "relaxations with a learned potential, and not DFT (85 atoms): 35 s on one shared H100.", "rev-vdW-DF2 relaxation of a slab, 7 runs (64 to 85 atoms): 78 to 1,023 s each on 16 vCPUs (AMD EPYC, Intel Xeon).", "rev-vdW-DF2 single point on a slab, with a search for lower electronic states, 3 runs (64 to 85 atoms): 123 to 254 s each on 16 vCPUs (AMD EPYC, Intel Xeon).", "r²SCAN+rVV10 single point on a slab, with a search for lower electronic states, 2 runs (64 to 85 atoms): 796 to 859 s each on 16 vCPUs (AMD EPYC, Intel Xeon).", "optB88-vdW single point on a slab, with a search for lower electronic states, 2 runs (64 to 85 atoms): 305 to 463 s each on 16 vCPUs (Intel Xeon).", "RPBE single point on a slab, with a search for lower electronic states, 2 runs (64 to 85 atoms): 187 to 225 s each on 16 vCPUs (Intel Xeon).", "rev-vdW-DF2 force constants of an adsorbate by finite differences in the DFT code, 4 runs (85 atoms): 714 to 1,277 s each on 16 vCPUs (AMD EPYC, Intel Xeon)."]}